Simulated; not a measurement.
{"formula": "CrTiVSe4", "space_group": "Cm", "property": "band gap and magnetic moments under pressure", "method": {"name": "r²SCAN, from cells of slightly less and more volume with the shape and atoms relaxed, at 0 K", "program": "dft", "known_error": "In our tests of r²SCAN on nine mostly stiff crystals without moments, the gap's dE/d ln V was on average 1.0 eV from the measured one and its dE/dP 7 meV per GPa, though a soft crystal's error per GPa can be many times that, and those tests say nothing of a magnet's slopes."}, "notes": ["The remaining notes are on the crystal's structure and ground state.", "r²SCAN can choose the wrong magnetic order, or give one to a crystal that really has none."], "caution": "Some of these results are doubtful; see the notes after them.", "structure": {"cell": {"a": 13.449, "b": 3.649, "c": 6.382, "beta": 117.01}, "sites": [["Cr", "2a", 0, 0, 0], ["Ti", "2a", 0.4848, 0, 0.4303], ["V", "2a", 0.742, 0, 0.7253], ["Se", "2a", 0.1095, 0, 0.7518], ["Se", "2a", 0.3799, 0, 0.7032], ["Se", "2a", 0.6237, 0, 0.2631], ["Se", "2a", 0.861, 0, 0.1708]], "relaxed_in": "r²SCAN", "starting_structure": "a calculated one, made by putting other elements into a structure from the Materials Project or the Crystallography Open Database and relaxing it with the learned potential PET-OMat"}, "values": {"gap_slope_with_pressure_meV_per_GPa": 6.6, "gap_slope_with_log_volume_eV": -0.43, "least_direct_gap_slope_with_log_volume_eV": 0.01, "log_moment_slope_with_log_volume": 0.56, "hydrostatic_bulk_modulus_GPa": 64.6}, "ground_state": {"method": "r²SCAN", "program": "dft", "energy_above_hull_meV_per_atom": 26, "band_gap_eV": 0.27, "magnetic_order": "antiferromagnetic"}, "notes_on_the_results": {"notes": ["With 1% less and more volume (steps of 0.01 in ln V), and the shape and atoms relaxed, in the same magnetic order, the pressure changes by +0.66 and −0.63 GPa, which is a bulk modulus of 64.6 GPa. Each 1% of volume changes a by 0.39%, b by 0.33% and c by 0.30%, and the angles too.", "The r²SCAN gap changes by +4 meV when squeezed and by −4 meV when stretched, so dE/d ln V is −0.43 eV and dE/dP is 6.6 meV per GPa.", "The least direct gap changes by 0 meV when squeezed and by 0 meV when stretched, so its dE/d ln V is 0.01 eV and its dE/dP is −0.2 meV per GPa.", "The integral of the spin density's size, which is 1.04 μB per atom, changes by −0.57% when squeezed and by +0.55% when stretched, so d ln m/d ln V is 0.56.", "A slope of under 1 eV in the volume is within the method's error, so even its sign is unsure.", "The remaining notes are on the crystal's structure and ground state.", "Against the structure on which the magnetic orders were first compared, the lowest one's relaxation shifts atoms by up to 0.10 Å.", "Calculated moments can open a gap as narrow as this crystal's in one that is really a metal, as r²SCAN's do in TaSe₂, though a real gap may also be wider."]}, "run_times": {"this_property": ["r²SCAN relaxation in a fixed cell, 7 runs (14 atoms, 160 k-points, spin-polarised): from 28 s (1 step) to 66 s (5 steps) on 16 vCPUs (AMD EPYC), summing to 5.8 min.", "r²SCAN single point with band energies, 3 runs (14 atoms, 160 k-points, bands at 130 k-points, spin-polarised): 51 to 73 s each on 16 vCPUs (AMD EPYC), summing to 2.9 min.", "Together these used 2.3 vCPU-hours."]}}